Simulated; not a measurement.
{"material": "amorphous SiO₂/largely crystalline HfO₂ with an oxide layer of 75% Ga and 25% La", "family": "dipole layers between amorphous silica and largely crystalline hafnia", "design": {"dopant": "Ga", "codopant": "La", "share": 25}, "added_cations_1e14_per_cm2": {"Ga": 5.44, "La": 1.81}, "method": "Learned potentials made this structure. NEP89 quenched the two films, and PET-MAD relaxed them, and then, with every mass set to 25 u, melted the middle of the stack at 5000 K, held it at 3200 K for 4.5 ps, cooled it to 1400 K in 9 ps and then to 100 K, and relaxed it. r²SCAN at 500 eV (PAW, Γ point, dipole correction) then relaxed it for up to 12 steps, towards 0.12 eV/Å. Atoms tagged 0 stayed where the potentials put them, and those tagged 2 moved as one body. The undoped stacks' and crystalline oxides' values were calculated beforehand in the DFT code, with the same PAW files. A threshold shift is the vacuum step of a blank, which is the same stack with a layer of HfO₂, less this stack's.", "check_against_measurements": "This method missed its check: for six elements, differences between mean shifts were 0.32 V off, where 0.25 was allowed and predicting no change gives 0.44. That supports a large change's direction, and not its size. The other quantities are unchecked. No measured shift was compared for Ga.", "limits": "There is no silicon channel, gate metal or fixed charge, and the layer was put at the interface by hand. The potentials have no explicit long-range electrostatics. PET-MAD's energies favour large dipoles more than r²SCAN's do, so it probably exaggerates differences between layers. The slab's free faces can set its gap. The melt's height is fixed by an assumed volume for each oxide, which the added thickness mostly repeats.", "note": "This is one small glass. Its step scatters from glass to glass by 0.6 to 1.2 V, depending on the layer, so only the mean of many is a prediction. A state's shares are as the DFT code divides it among the atoms, and another division would give other shares.", "zero_of_the_shifts": "The blank only adds HfO₂ to HfO₂, which should shift nothing, yet its vacuum step lies 0.26 ± 0.05 V from that of the stack with no layer, for an unknown cause. So the zero of these shifts is unsure by about that much, and those from the blank were mostly more negative than the measured ones. This layer's mean shift is negative from the blank and positive from the stack with no layer, so the calculation doesn't show which way it moves a threshold.", "threshold_shift_of_all_cells_V": {"mean": -0.151, "standard_error": 0.07, "cells": 128, "mean_from_the_stack_with_no_layer": 0.114}, "r2SCAN": {"vacuum_step_hafnia_less_silica_eV": -1.995, "slab_gap_eV": 4.052, "highest_filled_state_shares": {"O": 0.95, "Si": 0.03, "Hf": 0.01, "Ga": 0.01, "La": 0.0}, "lowest_empty_state_shares": {"O": 0.43, "Si": 0.01, "Hf": 0.47, "Ga": 0.06, "La": 0.03}, "threshold_shift_V": 0.068, "largest_force_left_eV_per_angstrom": 0.05, "dopants": {"Ga": {"effective_coordination_number": 4.2, "oxygen_bond_angstrom": 1.882, "share_of_its_oxygens_on_Si": 0.35, "share_of_its_oxygens_on_Hf": 0.83}, "La": {"effective_coordination_number": 5.79, "oxygen_bond_angstrom": 2.446, "share_of_its_oxygens_on_Si": 0.36, "share_of_its_oxygens_on_Hf": 0.64}}, "Si_O_Si_bridges": 40, "oxygens_on_one_Si": 16, "O_O_bonds": 0}, "structure_from_the_learned_potentials": {"cell_angstrom": [10.5, 10.5, 29.0], "elements": "O O O O Si O O Si Si Si O O Si O O O O Si Si O O O O O Si Si O Si O O O O O Si Si Si O Si Si Si Si O O O O O O Si O O O O O O O O O O Si Si Si O O Si O O Si O O O Si O O O O O Hf O O Hf O O O O Hf O O O O O O O Hf O Hf O Hf O O Hf O O Hf Hf Hf Hf O Hf Hf O O Hf O O Hf O O O O O O Hf Hf O Hf O O O O O Hf Hf Hf O O Hf O Hf O O Hf O O O O O O O O O Ga O Ga Ga O O O O Ga Ga La Ga O La", "tags": "10110100000110001001000101100101011111111000110110010101111011101001000121111222212212211111221112221112111221121212212121112112121222221221122211111111111111111111", "positions_angstrom": [[4.829, 5.214, 10.285], [8.428, 9.501, 7.514], [1.144, 2.512, 9.819], [8.609, 7.221, 11.763], [6.46, 1.243, 6.037], [7.486, 5.19, 10.568], [7.334, 5.438, 5.754], [0.918, 10.482, 6.552], [5.293, 10.36, 8.282], [8.407, 6.592, 6.213], [3.147, 2.494, 6.12], [1.067, 3.632, 12.409], [7.368, 8.234, 11.363], [2.041, 4.934, 6.091], [6.105, 4.55, 8.004], [6.341, 0.931, 7.63], [5.181, 0.067, 9.864], [0.314, 2.493, 8.364], [7.405, 8.448, 8.209], [1.453, 9.578, 10.553], [0.814, 1.424, 7.274], [8.409, 8.034, 5.382], [5.873, 8.886, 7.821], [9.081, 4.783, 12.598], [0.693, 5.272, 6.958], [3.752, 8.931, 13.952], [5.505, 1.453, 12.077], [3.574, 0.929, 6.166], [9.287, 2.164, 8.757], [5.172, 2.708, 9.745], [3.861, 0.274, 7.641], [2.607, 9.276, 12.857], [2.281, 0.068, 5.654], [0.38, 9.365, 9.34], [9.822, 9.218, 14.478], [1.621, 2.546, 16.628], [5.936, 4.848, 12.673], [0.727, 6.496, 9.724], [8.953, 1.297, 10.07], [8.878, 5.691, 11.256], [1.317, 9.946, 12.145], [7.872, 6.982, 7.705], [10.147, 10.115, 5.603], [5.003, 0.852, 5.368], [7.354, 9.599, 12.171], [10.368, 7.866, 9.562], [0.218, 3.897, 7.623], [5.799, 1.429, 10.522], [1.424, 1.07, 12.163], [9.927, 5.966, 6.187], [1.153, 6.205, 8.186], [6.031, 7.241, 11.509], [7.592, 0.254, 5.377], [10.467, 9.402, 12.956], [3.555, 4.084, 8.131], [7.387, 1.323, 10.278], [8.292, 9.925, 14.699], [10.08, 5.44, 10.235], [0.728, 2.356, 11.441], [6.264, 4.364, 6.372], [6.09, 5.627, 11.262], [9.682, 10.381, 9.76], [1.914, 6.482, 10.798], [4.898, 4.13, 9.045], [9.632, 2.009, 11.37], [6.743, 2.852, 5.923], [3.355, 4.049, 6.506], [5.197, 9.555, 13.741], [0.94, 9.397, 7.756], [4.732, 4.597, 5.817], [8.635, 9.6, 5.905], [7.501, 8.543, 9.789], [4.56, 9.473, 21.817], [8.383, 7.738, 20.024], [8.324, 9.657, 17.825], [3.576, 5.682, 17.947], [7.475, 4.06, 13.856], [7.329, 0.726, 23.577], [2.031, 9.471, 21.611], [0.789, 2.473, 23.199], [7.329, 7.729, 23.588], [8.506, 5.729, 17.773], [7.328, 4.222, 23.583], [4.886, 4.227, 23.625], [4.385, 0.614, 16.676], [4.885, 7.721, 23.628], [4.564, 2.475, 21.812], [0.736, 9.563, 18.025], [8.505, 0.599, 19.989], [0.65, 0.756, 19.823], [0.622, 4.112, 19.796], [4.997, 2.544, 17.438], [6.034, 2.474, 23.206], [9.807, 9.472, 21.82], [1.792, 2.419, 19.605], [1.336, 5.793, 14.186], [6.988, 2.403, 19.475], [4.887, 0.726, 23.628], [7.28, 5.982, 21.628], [6.032, 9.473, 23.209], [6.043, 0.674, 19.325], [2.644, 7.669, 19.842], [6.553, 0.476, 13.442], [0.784, 5.974, 23.202], [9.699, 4.142, 18.338], [2.17, 9.657, 19.45], [7.645, 2.182, 13.741], [3.446, 7.723, 22.097], [6.028, 5.974, 23.209], [8.479, 4.312, 19.961], [5.878, 9.776, 16.728], [8.693, 7.725, 22.11], [3.455, 9.647, 17.916], [7.278, 9.475, 21.624], [2.05, 5.764, 19.368], [4.563, 5.975, 21.809], [10.141, 4.227, 23.63], [0.371, 2.235, 17.699], [2.082, 7.726, 23.575], [3.245, 4.138, 20.002], [9.809, 5.977, 21.816], [7.309, 6.118, 19.444], [7.076, 9.432, 19.46], [3.184, 0.887, 19.968], [3.449, 4.224, 22.094], [3.347, 9.56, 15.431], [0.331, 10.009, 15.468], [2.035, 2.476, 21.611], [6.051, 7.673, 18.958], [2.082, 4.22, 23.568], [2.071, 5.49, 16.056], [3.451, 0.724, 22.094], [8.697, 4.226, 22.109], [10.142, 0.725, 23.628], [9.811, 2.477, 21.816], [0.787, 9.471, 23.201], [2.52, 3.286, 17.807], [8.699, 0.725, 22.106], [2.082, 0.721, 23.565], [2.218, 7.435, 16.483], [9.754, 0.55, 18.379], [2.033, 5.98, 21.615], [10.14, 7.722, 23.632], [7.284, 2.479, 21.622], [5.196, 1.519, 15.02], [6.028, 4.284, 19.228], [9.103, 4.803, 15.073], [0.776, 5.482, 17.739], [2.449, 1.262, 16.249], [3.849, 7.321, 14.111], [8.598, 6.389, 15.921], [8.471, 2.402, 18.132], [5.05, 3.293, 15.618], [0.086, 4.495, 13.821], [3.672, 4.5, 15.392], [6.499, 4.343, 15.512], [9.626, 7.713, 15.093], [7.051, 7.378, 16.08], [1.693, 9.209, 16.385], [4.353, 4.024, 18.417], [4.663, 7.652, 16.837], [7.522, 9.152, 16.19], [1.025, 3.599, 15.577], [3.041, 5.783, 12.581]]}, "structure_after_r2SCAN": {"cell_angstrom": [10.5, 10.5, 29.0], "elements": "O O O O Si O O Si Si Si O O Si O O O O Si Si O O O O O Si Si O Si O O O O O Si Si Si O Si Si Si Si O O O O O O Si O O O O O O O O O O Si Si Si O O Si O O Si O O O Si O O O O O Hf O O Hf O O O O Hf O O O O O O O Hf O Hf O Hf O O Hf O O Hf Hf Hf Hf O Hf Hf O O Hf O O Hf O O O O O O Hf Hf O Hf O O O O O Hf Hf Hf O O Hf O Hf O O Hf O O O O O O O O O Ga O Ga Ga O O O O Ga Ga La Ga O La", "tags": "10110100000110001001000101100101011111111000110110010101111011101001000121111222212212211111221112221112111221121212212121112112121222221221122211111111111111111111", "positions_angstrom": [[4.85, 5.222, 10.282], [8.428, 9.501, 7.514], [1.201, 2.47, 9.758], [8.638, 7.195, 11.776], [6.46, 1.243, 6.037], [7.516, 5.197, 10.53], [7.334, 5.438, 5.754], [0.918, 10.482, 6.552], [5.293, 10.36, 8.282], [8.407, 6.592, 6.213], [3.147, 2.494, 6.12], [1.135, 3.616, 12.233], [7.41, 8.214, 11.345], [2.041, 4.934, 6.091], [6.105, 4.55, 8.004], [6.341, 0.931, 7.63], [5.205, 0.071, 9.863], [0.314, 2.493, 8.364], [7.405, 8.448, 8.209], [1.533, 9.623, 10.429], [0.814, 1.424, 7.274], [8.409, 8.034, 5.382], [5.873, 8.886, 7.821], [9.077, 4.739, 12.585], [0.693, 5.272, 6.958], [3.857, 8.834, 13.754], [5.468, 1.429, 12.084], [3.574, 0.929, 6.166], [9.287, 2.164, 8.757], [5.155, 2.718, 9.772], [3.861, 0.274, 7.641], [2.747, 9.311, 12.694], [2.281, 0.068, 5.654], [0.38, 9.363, 9.314], [9.904, 9.196, 14.263], [1.575, 2.285, 16.266], [5.987, 4.813, 12.637], [0.744, 6.499, 9.719], [8.958, 1.283, 10.062], [8.9, 5.673, 11.249], [1.425, 9.939, 12.02], [7.872, 6.982, 7.705], [10.147, 10.115, 5.603], [5.003, 0.852, 5.368], [7.417, 9.61, 12.096], [10.385, 7.869, 9.597], [0.218, 3.897, 7.623], [5.798, 1.434, 10.526], [1.516, 1.059, 12.109], [9.927, 5.966, 6.187], [1.153, 6.205, 8.186], [6.076, 7.233, 11.499], [7.592, 0.254, 5.377], [10.558, 9.344, 12.752], [3.555, 4.084, 8.131], [7.396, 1.365, 10.327], [8.384, 9.911, 14.526], [10.12, 5.43, 10.251], [0.791, 2.3, 11.352], [6.264, 4.364, 6.372], [6.131, 5.628, 11.246], [9.675, 10.363, 9.748], [1.965, 6.477, 10.75], [4.898, 4.13, 9.045], [9.695, 1.964, 11.35], [6.743, 2.852, 5.923], [3.355, 4.049, 6.506], [5.346, 9.393, 13.667], [0.94, 9.397, 7.756], [4.732, 4.597, 5.817], [8.635, 9.6, 5.905], [7.537, 8.518, 9.778], [4.264, 9.285, 21.399], [8.157, 7.59, 19.629], [8.32, 9.368, 17.453], [3.416, 5.569, 17.662], [7.475, 4.021, 13.867], [7.033, 0.539, 23.159], [1.735, 9.284, 21.193], [0.493, 2.286, 22.781], [7.032, 7.541, 23.171], [8.406, 5.65, 17.486], [7.032, 4.034, 23.165], [4.589, 4.04, 23.208], [4.483, 0.359, 16.809], [4.589, 7.534, 23.21], [4.268, 2.288, 21.394], [0.616, 9.35, 17.665], [8.197, 0.443, 19.532], [0.405, 0.603, 19.455], [0.389, 3.917, 19.345], [4.954, 2.444, 17.369], [5.738, 2.286, 22.788], [9.511, 9.285, 21.402], [1.58, 2.247, 19.166], [1.301, 5.65, 14.022], [6.759, 2.243, 18.962], [4.591, 0.538, 23.21], [6.984, 5.794, 21.21], [5.736, 9.285, 22.791], [5.776, 0.464, 18.682], [2.395, 7.475, 19.512], [6.582, 0.441, 13.382], [0.488, 5.786, 22.784], [9.492, 3.964, 17.873], [1.982, 9.449, 19.08], [7.651, 2.16, 13.699], [3.15, 7.536, 21.679], [5.732, 5.787, 22.791], [8.264, 4.049, 19.519], [5.916, 9.401, 16.634], [8.397, 7.538, 21.692], [3.413, 9.316, 17.71], [6.982, 9.287, 21.206], [1.799, 5.612, 18.996], [4.267, 5.788, 21.391], [9.845, 4.04, 23.212], [0.26, 2.017, 17.275], [1.786, 7.539, 23.157], [2.985, 3.952, 19.619], [9.513, 5.789, 21.398], [7.127, 5.911, 19.077], [6.883, 9.186, 18.904], [2.969, 0.736, 19.526], [3.153, 4.037, 21.676], [3.438, 9.358, 15.265], [0.458, 9.99, 15.196], [1.739, 2.288, 21.193], [5.879, 7.389, 18.52], [1.786, 4.033, 23.15], [2.021, 5.239, 15.843], [3.155, 0.536, 21.676], [8.401, 4.038, 21.691], [9.846, 0.537, 23.21], [9.515, 2.29, 21.398], [0.491, 9.284, 22.783], [2.33, 3.276, 17.364], [8.403, 0.537, 21.688], [1.786, 0.534, 23.147], [2.18, 7.213, 16.155], [9.592, 0.374, 17.989], [1.737, 5.792, 21.197], [9.844, 7.534, 23.215], [6.988, 2.292, 21.204], [5.298, 1.262, 15.078], [5.837, 4.202, 18.957], [9.179, 4.626, 15.085], [0.571, 5.363, 17.348], [2.552, 1.039, 16.257], [3.898, 7.21, 13.838], [8.739, 6.337, 15.706], [8.285, 2.207, 17.659], [5.02, 3.062, 15.472], [0.106, 4.3, 13.673], [3.685, 4.313, 15.136], [6.433, 4.181, 15.496], [9.707, 7.697, 14.898], [7.097, 7.159, 15.574], [1.736, 9.013, 16.093], [4.183, 3.95, 18.152], [4.651, 7.328, 16.348], [7.504, 8.919, 15.8], [1.043, 3.252, 15.108], [3.046, 5.54, 12.434]]}, "run_times": ["melt and quench of 2 cells with the learned potential PET-MAD, 64 runs (164 atoms): 2,254 to 5,695 s each on 4 vCPUs (AMD EPYC, Intel Xeon).", "r²SCAN relaxation, 128 runs (164 atoms): 129 to 1,368 s each on 16 vCPUs (AMD EPYC, Intel Xeon).", "HSE06 single point, 4 runs (164 atoms): 398 to 776 s each on 16 vCPUs (AMD EPYC)."]}